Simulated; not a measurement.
{"material": "amorphous B₁O₀.₆N₀.₆ on 4H-SiC", "family": "amorphous insulators on GaN and silicon carbide", "design": {"channel": "4H-SiC", "host": "B", "guest": null, "share": 0.4, "nitrogen": 0.5}, "what": "one cell of amorphous B₁O₀.₆N₀.₆", "formula": "B65N39O39", "method": "Quenched from the melt with the learned potential PET-MAD, which also gave the vibrations, and relaxed with its cell in r²SCAN (our DFT code). The gap with vibrations is from one snapshot, so its difference from the gap at rest is noisy. A gap is at Γ. It passes over one filled level for every 20 anions, and up to as many empty ones that are spread over fewer than ten atoms. The optical permittivity is from r²SCAN in VASP.", "check_against_measurements": {"summary": "Barriers for holes were compared with 18 photoemission values from three groups, mostly of simple oxides on GaN. A change of insulator within one group's values was 0.63 eV off, against 1.03 eV for predicting no change, but among the metal oxides alone it was hardly better than predicting no change. Barriers for electrons failed the same check (1.6 eV off, no better than no change), and oxynitrides, the interface's own dipole and the other properties are unchecked.", "properties": {"barrier for holes": {"bar": "missed, with an error in a change of 0.63 eV, where 0.5 was allowed and predicting no change gives 1.03", "least_change_taken_as_resolved": "0.65 eV"}}, "failed": {"barrier for electrons": "an error in a change of 1.63 eV, against a bar of 0.50 and 1.60 for predicting no change"}}, "known_limit": "Against 12 measured cases on GaN and SiC, ten of this method's conduction edges were within about 0.8 eV, as often high as low. MgO's was about 3 eV too low, and that of an oxide of Al and Ti 1.5 eV too high. So a change in the barrier for electrons between insulators was no better than predicting none.", "caveats": ["By our own rule, a cell is partly crystallised if its cations' strongest Bragg peak is over half a perfect crystal's. Glassy ones have 0.15 to 0.4 of it, and some lie between.", "The hybrid's gaps of these glasses can miss those of real films by about 2 eV either way. Silica's is 9.9 eV against a measured 8.9 (Afanas'ev and Stesmans, 2000), and MgO's barriers on GaN are 2.3 eV for holes and 0.1 for electrons, against a measured 1.2 and 2.8 (Supardan and colleagues, 2019)."], "quench_ps": 14.1, "partly_crystallised": false, "density_g_cm3": 1.777, "optical_permittivity_zz": 2.636, "gap_ev": {"r2scan": 4.283, "hse06": 4.845, "dielectric_dependent_pbe0": 6.789, "dielectric_dependent_pbe0_with_vibrations": 7.113}, "cations": {"B": {"anions_around": 2.923, "median_bond_angstrom": 1.409}}, "largest_force_left_ev_angstrom": 0.045, "structure_from_learned_potential": {"lattice_angstrom": [[12.239, 0.0, 0.0], [0.0, 12.239, 0.0], [0.0, 0.0, 12.239]], "sites_fractional": [["B", 0.638, 0.4978, 0.4023], ["B", 0.24, 0.427, 0.9748], ["B", 0.5682, 0.6289, 0.6588], ["B", 0.1649, 0.0871, 0.3754], ["N", 0.1458, 0.3781, 0.9301], ["B", 0.6182, 0.4148, 0.2248], ["B", 0.9543, 0.8036, 0.2885], ["O", 0.2332, 0.9795, 0.1236], ["O", 0.8866, 0.3297, 0.6875], ["B", 0.3377, 0.5905, 0.9682], ["O", 0.4424, 0.0102, 0.4157], ["B", 0.2725, 0.5994, 0.492], ["B", 0.9658, 0.6212, 0.3878], ["O", 0.1483, 0.8126, 0.7688], ["O", 0.0615, 0.5236, 0.0384], ["B", 0.1299, 0.9269, 0.7841], ["B", 0.81, 0.2796, 0.747], ["O", 0.1057, 0.993, 0.3577], ["O", 0.2582, 0.4271, 0.088], ["B", 0.9532, 0.4332, 0.3032], ["N", 0.5806, 0.2541, 0.3958], ["O", 0.0595, 0.366, 0.6301], ["B", 0.6982, 0.4241, 0.8676], ["N", 0.693, 0.8189, 0.4302], ["B", 0.6713, 0.245, 0.3161], ["O", 0.5522, 0.0787, 0.5586], ["O", 0.9502, 0.2253, 0.5403], ["B", 0.9528, 0.8003, 0.4898], ["B", 0.3593, 0.0071, 0.3423], ["N", 0.8448, 0.9665, 0.7137], ["N", 0.3044, 0.7968, 0.129], ["N", 0.1173, 0.1727, 0.4416], ["B", 0.2284, 0.0868, 0.0914], ["B", 0.4666, 0.2455, 0.3828], ["O", 0.3991, 0.4917, 0.7264], ["O", 0.1044, 0.7445, 0.1122], ["O", 0.8078, 0.6993, 0.8142], ["N", 0.9619, 0.8629, 0.3877], ["N", 0.2768, 0.0931, 0.3356], ["B", 0.9283, 0.3531, 0.1139], ["N", 0.3106, 0.4984, 0.906], ["N", 0.4299, 0.2368, 0.9924], ["N", 0.3241, 0.8143, 0.647], ["B", 0.7316, 0.6173, 0.0732], ["N", 0.1972, 0.9671, 0.6956], ["O", 0.8061, 0.6435, 0.9942], ["B", 0.3454, 0.3378, 0.5215], ["B", 0.7523, 0.7108, 0.7187], ["O", 0.8707, 0.2707, 0.1586], ["O", 0.6758, 0.6373, 0.6869], ["B", 0.3032, 0.9081, 0.1735], ["B", 0.5197, 0.2086, 0.9359], ["O", 0.3909, 0.2501, 0.4654], ["B", 0.6504, 0.1128, 0.519], ["B", 0.0129, 0.8097, 0.0982], ["B", 0.2326, 0.5236, 0.1382], ["N", 0.0739, 0.9762, 0.8724], ["O", 0.3662, 0.927, 0.2626], ["O", 0.5636, 0.4253, 0.1272], ["B", 0.1296, 0.5409, 0.3379], ["B", 0.786, 0.6184, 0.8877], ["B", 0.0031, 0.9342, 0.9586], ["O", 0.4074, 0.4249, 0.5364], ["B", 0.0567, 0.5025, 0.1481], ["B", 0.8606, 0.8732, 0.6531], ["B", 0.7492, 0.5099, 0.5117], ["O", 0.9721, 0.6041, 0.6786], ["B", 0.7073, 0.9251, 0.4448], ["O", 0.5358, 0.5402, 0.6045], ["N", 0.2735, 0.6212, 0.0768], ["N", 0.4912, 0.7141, 0.681], ["B", 0.8189, 0.2893, 0.2617], ["N", 0.6015, 0.1711, 0.8828], ["N", 0.6954, 0.3295, 0.2427], ["B", 0.3282, 0.1685, 0.259], ["O", 0.5858, 0.4873, 0.3073], ["N", 0.0185, 0.475, 0.8393], ["B", 0.4527, 0.0419, 0.5246], ["B", 0.6506, 0.3012, 0.4844], ["O", 0.759, 0.5167, 0.8521], ["B", 0.3611, 0.7112, 0.0762], ["O", 0.49, 0.9059, 0.718], ["B", 0.0336, 0.4331, 0.9673], ["N", 0.7585, 0.6221, 0.1842], ["O", 0.8449, 0.5214, 0.565], ["N", 0.7232, 0.0355, 0.456], ["N", 0.3684, 0.0121, 0.6026], ["B", 0.9681, 0.3043, 0.6158], ["O", 0.9512, 0.3618, 0.0045], ["N", 0.4216, 0.6776, 0.9823], ["N", 0.3471, 0.6163, 0.5746], ["O", 0.9821, 0.8318, 0.9932], ["B", 0.1257, 0.4217, 0.8247], ["B", 0.3642, 0.2158, 0.0691], ["B", 0.1719, 0.3789, 0.6362], ["O", 0.7844, 0.7884, 0.6466], ["N", 0.6807, 0.4174, 0.4806], ["O", 0.4234, 0.2222, 0.2793], ["O", 0.6291, 0.5841, 0.0378], ["B", 0.9963, 0.9806, 0.3857], ["B", 0.5191, 0.8032, 0.7541], ["N", 0.0126, 0.5142, 0.373], ["N", 0.9728, 0.4354, 0.1881], ["B", 0.6911, 0.2138, 0.8311], ["B", 0.8142, 0.1017, 0.3929], ["B", 0.225, 0.8513, 0.6926], ["B", 0.1906, 0.2152, 0.5296], ["N", 0.2319, 0.3267, 0.5503], ["N", 0.7746, 0.186, 0.3272], ["O", 0.6899, 0.2175, 0.5494], ["B", 0.0006, 0.1632, 0.4622], ["B", 0.21, 0.7271, 0.1077], ["B", 0.3974, 0.9102, 0.6567], ["O", 0.9608, 0.851, 0.1867], ["O", 0.1746, 0.1141, 0.9982], ["N", 0.7855, 0.1642, 0.7711], ["B", 0.8471, 0.65, 0.2313], ["O", 0.9995, 0.0274, 0.0255], ["B", 0.5029, 0.7278, 0.9209], ["N", 0.5657, 0.7844, 0.8595], ["B", 0.3099, 0.4723, 0.7832], ["B", 0.2597, 0.0441, 0.6345], ["N", 0.293, 0.1722, 0.1449], ["B", 0.695, 0.7108, 0.4389], ["B", 0.986, 0.5383, 0.7593], ["B", 0.4216, 0.5137, 0.6095], ["N", 0.6941, 0.6, 0.446], ["N", 0.7241, 0.3275, 0.8108], ["B", 0.0884, 0.055, 0.9597], ["N", 0.2076, 0.5779, 0.4128], ["B", 0.9202, 0.6031, 0.5765], ["O", 0.2194, 0.1439, 0.6082], ["B", 0.817, 0.0625, 0.7418], ["N", 0.1484, 0.5344, 0.2194], ["B", 0.383, 0.7122, 0.6327], ["N", 0.9493, 0.6794, 0.4907], ["N", 0.2073, 0.4303, 0.7382], ["N", 0.9337, 0.6864, 0.291], ["O", 0.9488, 0.8607, 0.5832], ["O", 0.8788, 0.3609, 0.3398], ["N", 0.9332, 0.0772, 0.4104], ["O", 0.6122, 0.4176, 0.9411], ["B", 0.601, 0.4751, 0.0356]]}, "structure_after_r2scan": {"lattice_angstrom": [[12.038, -0.016, -0.572], [-0.016, 12.073, 0.009], [-0.572, 0.009, 12.07]], "sites_fractional": [["B", 0.6277, 0.5093, 0.3953], ["B", 0.2524, 0.4292, 0.992], ["B", 0.5903, 0.6329, 0.704], ["B", 0.1504, 0.1091, 0.3596], ["N", 0.1593, 0.3746, 0.9401], ["B", 0.5961, 0.4336, 0.2096], ["B", 0.9436, 0.8059, 0.2725], ["O", 0.2004, 0.9917, 0.1073], ["O", 0.9016, 0.2745, 0.7159], ["B", 0.3474, 0.5973, 0.991], ["O", 0.4231, 0.0326, 0.419], ["B", 0.2852, 0.606, 0.5146], ["B", 0.9655, 0.6253, 0.3817], ["O", 0.1596, 0.8104, 0.7636], ["O", 0.0677, 0.5181, 0.0429], ["B", 0.1354, 0.9254, 0.7772], ["B", 0.8106, 0.2326, 0.7561], ["O", 0.0966, 0.0076, 0.3471], ["O", 0.2726, 0.4327, 0.1091], ["B", 0.9541, 0.4366, 0.2974], ["N", 0.5721, 0.2677, 0.3895], ["O", 0.075, 0.3221, 0.6601], ["B", 0.7105, 0.3766, 0.8806], ["N", 0.6905, 0.8328, 0.4411], ["B", 0.6548, 0.2619, 0.3063], ["O", 0.5566, 0.0894, 0.5621], ["O", 0.9413, 0.2243, 0.5357], ["B", 0.9505, 0.807, 0.4769], ["B", 0.3422, 0.0324, 0.3338], ["N", 0.8389, 0.9152, 0.7318], ["N", 0.2876, 0.814, 0.1255], ["N", 0.1044, 0.1939, 0.4271], ["B", 0.1979, 0.1002, 0.0713], ["B", 0.4548, 0.2664, 0.3737], ["O", 0.4167, 0.4929, 0.7573], ["O", 0.0912, 0.7399, 0.1061], ["O", 0.8843, 0.6125, 0.8058], ["N", 0.9563, 0.8685, 0.3724], ["N", 0.2578, 0.1191, 0.3168], ["B", 0.9283, 0.3488, 0.1069], ["N", 0.323, 0.5027, 0.928], ["N", 0.4209, 0.2161, 0.9726], ["N", 0.3454, 0.822, 0.6672], ["B", 0.724, 0.6127, 0.0422], ["N", 0.2112, 0.9718, 0.7039], ["O", 0.814, 0.6299, 0.9792], ["B", 0.3491, 0.3483, 0.5309], ["B", 0.8026, 0.6699, 0.7327], ["O", 0.8466, 0.2839, 0.1427], ["O", 0.7003, 0.645, 0.7516], ["B", 0.281, 0.9275, 0.163], ["B", 0.5066, 0.1799, 0.9192], ["O", 0.3826, 0.2726, 0.4542], ["B", 0.6505, 0.1272, 0.5202], ["B", 0.9992, 0.8067, 0.0817], ["B", 0.2421, 0.5294, 0.1549], ["N", 0.0647, 0.969, 0.8526], ["O", 0.353, 0.9542, 0.2523], ["O", 0.5429, 0.4586, 0.1072], ["B", 0.1362, 0.5455, 0.3478], ["B", 0.8221, 0.5622, 0.8929], ["B", 0.9822, 0.9273, 0.925], ["O", 0.4225, 0.4262, 0.5653], ["B", 0.0673, 0.4938, 0.1527], ["B", 0.8733, 0.8436, 0.6527], ["B", 0.752, 0.5209, 0.5094], ["O", 0.0121, 0.5938, 0.6692], ["B", 0.7029, 0.9409, 0.4484], ["O", 0.5601, 0.5403, 0.6503], ["N", 0.2745, 0.6296, 0.0908], ["N", 0.5168, 0.7221, 0.7139], ["B", 0.7989, 0.3054, 0.2451], ["N", 0.5834, 0.1351, 0.8672], ["N", 0.6717, 0.344, 0.2277], ["B", 0.3093, 0.1913, 0.2393], ["O", 0.5658, 0.5006, 0.2976], ["N", 0.0291, 0.4732, 0.8388], ["B", 0.4507, 0.0544, 0.5302], ["B", 0.6477, 0.3137, 0.4822], ["O", 0.7851, 0.4616, 0.8709], ["B", 0.3539, 0.7269, 0.0915], ["O", 0.5194, 0.9188, 0.7312], ["B", 0.0421, 0.4261, 0.9658], ["N", 0.7359, 0.6301, 0.157], ["O", 0.853, 0.53, 0.5654], ["N", 0.7181, 0.0526, 0.454], ["N", 0.3776, 0.0198, 0.6123], ["B", 0.9741, 0.2741, 0.6349], ["O", 0.9585, 0.3516, 0.0002], ["N", 0.4241, 0.6926, 0.0093], ["N", 0.3679, 0.6205, 0.6006], ["O", 0.9693, 0.8267, 0.9714], ["B", 0.1356, 0.4214, 0.8316], ["B", 0.3521, 0.2104, 0.0461], ["B", 0.182, 0.3668, 0.6543], ["O", 0.8385, 0.7325, 0.6514], ["N", 0.6768, 0.4304, 0.4769], ["O", 0.4062, 0.2466, 0.2658], ["O", 0.6298, 0.5714, 0.9827], ["B", 0.9877, 0.9892, 0.3713], ["B", 0.5416, 0.8184, 0.7846], ["N", 0.0163, 0.519, 0.3708], ["N", 0.9872, 0.4211, 0.1886], ["B", 0.6771, 0.1716, 0.8226], ["B", 0.8026, 0.1141, 0.3831], ["B", 0.243, 0.8552, 0.7027], ["B", 0.1865, 0.2239, 0.5225], ["N", 0.2373, 0.33, 0.5611], ["N", 0.7596, 0.201, 0.317], ["O", 0.6916, 0.2328, 0.5524], ["B", 0.9909, 0.1734, 0.4513], ["B", 0.1997, 0.7323, 0.106], ["B", 0.4181, 0.9216, 0.6721], ["O", 0.9461, 0.849, 0.1666], ["O", 0.1309, 0.1295, 0.9803], ["N", 0.7666, 0.1172, 0.7618], ["B", 0.8295, 0.6523, 0.2135], ["O", 0.9558, 0.0279, 0.9739], ["B", 0.5051, 0.7468, 0.9549], ["N", 0.568, 0.8071, 0.9004], ["B", 0.3234, 0.4746, 0.8043], ["B", 0.2654, 0.047, 0.6345], ["N", 0.2769, 0.182, 0.1206], ["B", 0.6893, 0.7236, 0.4405], ["B", 0.9835, 0.5541, 0.7691], ["B", 0.4403, 0.5148, 0.6424], ["N", 0.688, 0.612, 0.4432], ["N", 0.7259, 0.2819, 0.8169], ["B", 0.0546, 0.0586, 0.9301], ["N", 0.2146, 0.5865, 0.4312], ["B", 0.9403, 0.6099, 0.5761], ["O", 0.2125, 0.1366, 0.5899], ["B", 0.8027, 0.014, 0.7452], ["N", 0.1585, 0.5348, 0.2321], ["B", 0.4052, 0.7185, 0.6587], ["N", 0.9576, 0.6861, 0.483], ["N", 0.2193, 0.4303, 0.7518], ["N", 0.9201, 0.6868, 0.28], ["O", 0.9369, 0.8715, 0.5687], ["O", 0.8621, 0.3823, 0.3241], ["N", 0.9228, 0.0843, 0.3949], ["O", 0.6263, 0.3795, 0.9509], ["B", 0.5969, 0.4666, 0.013]]}, "run_times": ["r²SCAN and HSE06 on the channel's crystal in our DFT code (8 atoms): 8 s on 16 vCPUs (Intel Xeon).", "melt, quench and vibrations of the glass with PET-MAD, 6 runs (143 atoms): 3,389 to 4,560 s each on 4 vCPUs (AMD EPYC).", "r²SCAN relaxation of the glass in our DFT code, 6 runs (143 atoms): 222 to 706 s each on 16 vCPUs (AMD EPYC).", "levels of the glass in our DFT code, once with HSE06 and twice with dielectric-dependent PBE0, 6 runs (143 atoms): 237 to 457 s each on 16 vCPUs (AMD EPYC, Intel Xeon).", "melt and quench of the insulator on the channel with PET-MAD, 10 runs (314 atoms): 1,373 to 3,285 s each on 16 vCPUs (AMD EPYC).", "r²SCAN relaxation of the stack in our DFT code, 10 runs (410 atoms): 186 to 609 s each on 16 vCPUs (Intel Xeon)."]}